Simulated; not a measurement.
{"formula": "La6Au2PN", "space_group": "P2_1/c", "property": "plasma frequency and Fermi velocity", "method": {"name": "r²SCAN+rVV10", "program": "The DFT code and BoltzTraP2 26.3.1", "known_error": "In our tests on 28 metals, its plasma frequencies missed the measured ones by 13% in the median and were mostly too high, most of all in the magnets Fe and FeSn, at 1.7 and 2.6 times the measured."}, "notes": ["BoltzTraP2 interpolated the bands from 767 irreducible k-points. The sums over the Fermi surface are at 300 K, without spin–orbit coupling. The plasma frequency is Drude's, unscreened. All electrons are taken to have one mean free path λ, which isn't calculated. Correlations that make electrons heavier are left out."], "values": {"plasma_frequency_eV": 1.78, "rms_fermi_velocity_1e5_m_per_s": 2.22, "resistivity_times_mean_free_path_1e-16_ohm_m2": 36.7, "lowest_plasma_frequency_eV": 1.7, "highest_plasma_frequency_eV": 1.86, "resistivity_times_mean_free_path_along_best_axis_1e-16_ohm_m2": 34.0, "resistivity_times_mean_free_path_along_worst_axis_1e-16_ohm_m2": 39.3}, "structure": {"cell": {"a": 7.02, "b": 7.584, "c": 12.605, "beta": 123.34}, "sites": [["La", "4e", 0.1378, 0.038, 0.2615], ["La", "4e", 0.2595, 0.6764, 0.0575], ["La", "4e", 0.394, 0.2073, 0.0625], ["Au", "4e", 0.2986, 0.0878, 0.7551], ["P", "2a", 0, 0, 0], ["N", "2d", 0.5, 0, 0.5]], "relaxed_in": "r²SCAN+rVV10", "starting_structure": "a calculated one from the Alexandria database"}, "ground_state": {"method": "r²SCAN+rVV10", "program": "dft", "energy_above_hull_meV_per_atom": 56, "magnetic_order": "none"}, "notes_on_the_results": {"notes": ["The plasma frequency is 1.86 eV along b, 1.79 at 15° from the normal to the ab plane and 1.70 at 15° from a, with a root mean square of 1.78. On their own k-mesh, these sums have 0.69 states per eV and atom at the Fermi level.", "The resistivity times λ is 34.0 × 10⁻¹⁶ Ω m² along b, 37.2 at 6° from the normal to the ab plane and 39.3 at 6° from a, with a harmonic mean of 36.7."]}, "run_times": {"this_property": ["r²SCAN+rVV10 single point with band energies, 7 runs (20 atoms, 90 k-points): from 29 s (bands at 45 k-points) to 2.5 min (bands at 767 k-points) on 16 vCPUs, summing to 7.5 min.", "BoltzTraP2, band interpolation and Boltzmann transport, 4 runs (20 atoms, 11 bands): from 2 s (45 irreducible k-points) to 4 s (767 irreducible k-points) on 4 vCPUs (Intel Xeon), summing to 11 s.", "Together these used 2.0 vCPU-hours."]}}